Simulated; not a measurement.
{"formula": "Zr2V4Fe3C3", "space_group": "C2/c", "property": "magnetic ground state among collinear orders", "method": {"name": "r²SCAN", "program": "dft", "known_error": "On metals of V to Ni other than oxides and halides in our tests, it told rightly whether a magnet has a net moment or is an antiferromagnet in 82 of 96, made strong magnets' net moments 14% too large on average, and gave moments to 13 of 22 that have no magnetic order. Its competing phases and elements may have used any of our builds. Put on one zero, their energies agreed within 0.13 meV per atom in nine of ten, but about one magnetic run in fifty ended in another state."}, "notes": ["The moments are spins alone, and a site's is that within a sphere whose radius is about 0.4 of its atom's shortest bond.", "A label such as V1 counts that element's sites, in the structure's order.", "r²SCAN puts the magnetic metals Cr, Fe and Co too low in energy beside many of their compounds, so one that has been made can seem unstable, most of all where that element is among its competing phases.", "Plain r²SCAN's moments in the antiferromagnetic metals that we tested were about right where the measured ones are large, but 1 to 2 μB too high where those are about 2 μB or less. Plain r²SCAN also gives moments, small or large, to many metals that have no magnetic order."], "caution": "Some of these results are doubtful; see the notes after them.", "structure": {"cell": {"a": 8.932, "b": 5.153, "c": 13.237, "beta": 103.18}, "sites": [["Zr", "8f", 0.0418, 0.0819, 0.8807], ["V", "8f", 0.1101, 0.4093, 0.0816], ["V", "8f", 0.2266, 0.4193, 0.4185], ["Fe", "4e", 0, 0.4214, 0.25], ["Fe", "8f", 0.2527, 0.3371, 0.7498], ["C", "4c", 0.25, 0.25, 0], ["C", "8f", 0.0858, 0.257, 0.5]], "relaxed_in": "r²SCAN", "starting_structure": "a calculated one from the Open Quantum Materials Database"}, "values": {"magnetic_order": "antiferromagnetic", "kind_of_order_is_decided_in_this_method": false, "net_moment_μB_per_formula_unit": 0.0, "site_moments_μB": {"Zr": [0.11, -0.11], "V1": [0.26, -0.26], "V2": [0.24, -0.24], "Fe1": [2.66, -2.66], "Fe2": [2.65, -2.65]}, "list_of_orders": [{"order": "the ground state's order (spins opposed in none of the Fe2–Fe2 pairs at 2.58 Å, none of the Fe1–Fe2 pairs at 2.58 Å and all at 6.49 Å)", "energy_meV_per_magnetic_atom": -1.7}, {"order": "parallel spins", "energy_meV_per_magnetic_atom": 0}, {"order": "spins opposed in none of the Fe2–Fe2 pairs at 2.58 Å, half of the Fe1–Fe2 pairs at 2.58 Å and half at 6.49 Å", "energy_meV_per_magnetic_atom": 115}, {"order": "spins opposed in all of the Fe2–Fe2 pairs at 2.58 Å, half of the Fe1–Fe2 pairs at 2.58 Å and all at 6.49 Å", "energy_meV_per_magnetic_atom": 227}]}, "ground_state": {"method": "r²SCAN", "program": "dft", "energy_above_hull_meV_per_atom": 48}, "notes_on_the_results": {"notes": ["By their coarse meshes of k-points, the list's energies can be several meV off.", "The magnetic order is undecided, since the lowest states are too close to rank with confidence. One of them has a net moment of 5.7 μB per formula unit, and the values are for another. Spins are parallel out to 5.15 Å, and opposed in all of the Fe1–Fe2 pairs at 6.50 Å and in all of the Fe2–Fe2 pairs at 6.66 Å. The spins form alternating (001) layers, 6.4 Å apart.", "This is the lowest state found from 22 collinear starts. The list's distances and energies, per Fe, are from rougher runs with fewer k-points, on the structure relaxed from parallel spins. With the two compared states relaxed and with the full k-points, this state lies 2.1 meV per Fe below parallel spins. The list leaves out further states, from +117 up."]}}